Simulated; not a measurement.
{"formula": "Tl2TiI4Cl2", "space_group": "C2/m", "property": "spin–orbit splittings at the band edges", "method": {"name": "r²SCAN with spin–orbit coupling", "program": "dft", "known_error": "In our tests on 11 semiconductors with no atom heavier than tellurium, r²SCAN's split-off energies were typically 5% under the measured ones (in Carrier and Wei, arXiv:cond-mat/0403409), while its gaps are usually too narrow, and its spin splittings have had only one test against measurement (Sakano et al., arXiv:1205.3005)."}, "notes": ["The bands, and so the gap, were made self-consistent with spin–orbit coupling, with no atom moved.", "The crystal has an inversion, which with time reversal keeps every level twofold, so no band's spins are split.", "Coordinates of k are in the reciprocal axes of the conventional cell."], "caution": "The crystal's structure or ground state is in some doubt; see the notes after the results.", "structure": {"cell": {"a": 12.33, "b": 7.927, "c": 6.187, "beta": 98.03}, "sites": [["Tl", "4i", 0.3497, 0, 0.1865], ["Ti", "2a", 0, 0, 0], ["I", "8j", 0.1111, 0.2483, 0.2612], ["Cl", "4i", 0.1366, 0, 0.7871]], "relaxed_in": "r²SCAN+rVV10", "starting_structure": "a calculated one from the Alexandria database"}, "values": {"r²SCAN_gap_without_the_coupling_eV": 1.04, "r²SCAN_gap_with_the_coupling_eV": 0.96, "valence_top_at": "near k = (0.28, 0, 0.36)", "conduction_bottom_at": "Γ", "valence_spin_splitting_meV": 0, "valence_spin_splitting_coefficient_α_eV_Å": 0, "conduction_spin_splitting_meV": 0, "conduction_spin_splitting_coefficient_α_eV_Å": 0}, "ground_state": {"method": "r²SCAN+rVV10", "program": "dft", "energy_above_hull_meV_per_atom": 16, "magnetic_order": "none"}, "notes_on_the_results": {"notes": ["Without the coupling, neither edge is a threefold level that lies clear of the other bands, so no split-off energy is given.", "The remaining notes are on the crystal's structure and ground state.", "At its size, the gap in r²SCAN+rVV10 is typically 20 to 40% too narrow, by our tests, and can be under half the real one."]}, "run_times": {"this_property": ["r²SCAN single point, 2 runs (9 atoms): 4 s (30 k-points) and 9 s (126 k-points) on 4 vCPUs (AMD EPYC).", "r²SCAN single point with band energies, 4 runs (9 atoms, 30 k-points): from 6 s (bands at 15 k-points) to 30 s (bands at 78 k-points) on 4 vCPUs, summing to 69 s.", "r²SCAN+SOC single point with band energies (9 atoms, 30 k-points, with a search for the band edges over many further k-points): 15 s on 16 vCPUs (Intel Xeon).", "Together these used 9.5 vCPU-minutes."]}}